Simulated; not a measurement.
{"step": "CH3C* → CH2C* + H*", "face": "IrSi(011)", "about": "Part of a network of reactions for the thermal atomic layer deposition of IrSi on itself. The slab was cut from the crystal at rev-vdW-DF2's lattice (a = 5.556, b = 3.295, c = 6.265 Å), and is 7.4 Å thick, with its lowest 50% of atoms held and Si outermost. In rev-vdW-DF2 it had the lowest surface energy, by only 1 to 3%, of 38 endings of 9 low-index faces that aren't polar, each in its smallest cell, at chemical potentials midway between those of the film's equilibria with its two neighbouring solids. In rev-vdW-DF2's tests of this slab with Cl, CO and an adatom, a finer k-mesh than the energies' moved an energy of adsorption by up to 0.03 eV (1.6%), and more held layers by 0.07 eV (4.1%), where the percentages are of those energies' mean size.", "method": "Plane-wave PAW DFT in our DFT code. rev-vdW-DF2 made the structures and vibrations, from starts that learned potentials proposed, and r²SCAN+rVV10, optB88-vdW and RPBE are single points on those structures. optB88-vdW is close kin to rev-vdW-DF2, so their agreement shows little, and RPBE has no dispersion, so it binds large fragments too weakly. A star marks what is adsorbed. Each fragment is alone in its cell on a clean face, where a film that grows is crowded and rough. Energies are electronic, with no zero-point energy unless they say so. The slab is Ir48Si48, with its lowest 48 atoms held, in a cell of 1.57 nm² by 25 Å, with a dipole correction. Its k-mesh is 2×2 shifted for structures and 2×2 shifted for energies, which are extrapolated from a Gaussian smearing of 0.2 eV. Each energy had a search for lower electronic states. rev-vdW-DF2's also tested for a magnet, and the other methods have spin only where it found one. Wavenumbers are with the slab held still, so by the reduced mass the stretch of a bond to one of its atoms is too low, by up to about half where that atom is much the lighter. Reactants and products are each at their lowest found, and apart, from runs that aren't among those timed here. Atoms count as bonded within 1.22 times the sum of their covalent radii plus 0.1 Å, and hollows of different stacking aren't told apart.", "search": "The learned potential PET-MAD began 18 scans and 40 guesses with the bonds half made, and refined the lowest, which it also tried at 24 other places. Another learned potential climbed from 32 copies of the lowest tops. DFT tried 3 of the lowest paths, and a lower one may exist. Moves between sites and conformers are taken to be faster than the step. One calculator jumped between all these structures, which is the likely cause of any warning on its trajectory's energy.", "known_errors": ["Against 15 barriers of small molecules on Ru, Rh, Ir and NiAl, derived from measurements (three are those of functionals that match molecular beams, one of them RPBE), the mean absolute error was 0.41 eV (46% of the mean size) in rev-vdW-DF2, 0.50 (55%) in r²SCAN+rVV10, 0.35 (39%) in optB88-vdW and 0.16 (18%) in RPBE. On average rev-vdW-DF2 put the 7 from the gas 0.56 eV (77%) too low, the 5 splittings on the surface 0.29 eV (31%) too low and the 3 recombinations 0.28 eV (22%) too high. In rev-vdW-DF2, 29 differences between them of over 0.2 eV (0.87 on average) were 58% off, and 86% had the right sign. So rev-vdW-DF2 missed our pass mark (0.2 eV and 25%, with differences under 50% off and 85% right in sign). RPBE met it. Trends between faces are barely tested. No measured case had a halogen, a precursor or a large ligand, or was on Mo or a silicide.", "A random 162 steps were searched again on PET-MAD alone, about three times as hard and from another seed. In rev-vdW-DF2 its top was over 0.1 eV lower (about 14% of a typical barrier) in 24, and that much higher in 11. Only 10 of the lower ones were converged saddles that lead to the products, and those were at most 0.5 eV lower.", "As a test of the program alone, VASP made r²SCAN+rVV10 single points on the same structures for 1099 steps of smaller fragments without spin. Its barriers differed from our DFT code's by a mean 0.004 eV (0.6% of their mean size), and by at most 0.03."], "outcome": "The top is a saddle that was converged on DFT's forces, with a negative curvature along its mode. DFT relaxations from its two sides gave the structures before and after it. Those could stop at 0.05 eV/Å, so either may be a shelf and no true minimum.", "top_above_the_reactants_eV": {"rev-vdW-DF2": 0.69, "r²SCAN+rVV10": 0.56, "optB88-vdW": 0.85, "RPBE": 0.99, "range": "0.43 eV, 56% of their mean size (0.29 eV without RPBE)"}, "reaction_energy_eV": {"rev-vdW-DF2": -0.02, "r²SCAN+rVV10": -0.14, "optB88-vdW": 0.09, "RPBE": 0.14, "range": "0.28 eV, of values near zero (0.23 eV without RPBE)", "signs": "differ"}, "rates": {"about": "By transition-state theory, at kT/h over the highest in free energy of the top and the two sides, with no tunnelling, diffusion or count of equivalent paths. Where two fragments meet, a constant is per site, and is to be multiplied by both coverages. The adsorbate's atoms vibrate harmonically on a rigid slab, with imaginary modes and those under 50 cm⁻¹ raised to that, which understates the entropy of what is loosely bound.", "°C": [200, 300, 400], "forward": {"rev-vdW-DF2_zero_point_change_to_the_top_eV": -0.13, "rev-vdW-DF2_prefactor_over_the_top_at_300_°C_per_s": "6.9e+11", "log10_rate_constant_per_s": {"rev-vdW-DF2": [5.9, 6.9, 7.7], "r²SCAN+rVV10": [7.2, 8.0, 8.6], "optB88-vdW": [4.1, 5.5, 6.5], "RPBE": [2.6, 4.2, 5.4], "range": [4.6, 3.8, 3.2], "range_without_RPBE": [3.1, 2.5, 2.1]}}, "backward": {"rev-vdW-DF2_zero_point_change_to_the_top_eV": -0.02, "rev-vdW-DF2_prefactor_over_the_top_at_300_°C_per_s": "7.0e+12", "log10_rate_constant_per_s": {"rev-vdW-DF2": [5.6, 6.8, 7.8], "r²SCAN+rVV10": [5.5, 6.8, 7.7], "optB88-vdW": [5.0, 6.4, 7.3], "RPBE": [4.0, 5.5, 6.6], "range": [1.6, 1.3, 1.2], "range_without_RPBE": [0.6, 0.4, 0.5]}}}, "in_rev-vdW-DF2": {"apart": {"CH3C*": "C to 2 Ir", "CH2C*": "C to 2 Ir and 1 Si; C to 1 Si", "H*": "H to 1 Ir"}, "along_the_path": {"before": {"eV_against_the_top_on_the_structures_mesh": -0.68, "parting_C2–H5_Å": 1.1, "bonded": "C to 2 Ir and 1 Si"}, "top": {"eV_against_the_top_on_the_structures_mesh": 0.0, "parting_C2–H5_Å": 1.5, "bonded": "C to 2 Ir and 1 Si; C to 1 Ir; H to 1 Ir"}, "after": {"eV_against_the_top_on_the_structures_mesh": -0.4, "parting_C2–H5_Å": 2.34, "bonded": "C to 2 Ir and 1 Si; C to 1 Ir; H to 2 Ir"}}, "at_the_top": {"bonds_to_the_slab_Å": {"C1–Si(s)": [1.83], "C1–Ir(s)": [2.07, 2.22], "C2–Ir(s)": [2.38], "H5–Ir(s)": [1.75]}, "own_bonds_Å": {"C1–C2": 1.43, "C2–H3": 1.1, "C2–H4": 1.1}, "bader_charge_e": -0.86, "bader_charges_e": {"C1": -0.93, "C2": -0.06, "H3": 0.07, "H4": 0.06, "H5": 0.01}, "work_function_eV": {"clean": 4.95, "with_it": 4.65}, "d_band_centre_of_the_bonded_atoms_when_clean_eV": -2.11, "largest_move_of_a_slab_atom_Å": 0.52, "wavenumbers_cm-1": "838i 223 273 421 471 479 555 907 1038 1061 1252 1403 1618 2966 3057", "structure_Å": "C1 0.00 0.00 0.81; C2 1.16 0.06 1.63; H3 1.71 -0.88 1.78; H4 1.16 0.73 2.50; H5 2.33 0.57 0.85; Ir(s) -0.37 -1.19 -0.84; Ir(s) 1.35 1.25 -0.42; Si(s) -1.34 1.16 0.34"}}, "run_times": ["a search for a fragment's poses with the learned potential PET-MAD (101 atoms): 187 s on 16 vCPUs (AMD EPYC).", "a search for a step's saddles with the learned potential PET-MAD (101 atoms): 870 s on 16 vCPUs (Intel Xeon).", "rev-vdW-DF2 search for a saddle and its ends in our DFT code, with the learned potential PET-MAD choosing the steps (101 atoms): 939 s on 16 vCPUs (AMD EPYC).", "rev-vdW-DF2 relaxation of a slab in our DFT code (96 atoms): 55 s on 16 vCPUs (AMD EPYC).", "rev-vdW-DF2 single point on a slab in our DFT code, with a search for lower electronic states, 3 runs (96 to 101 atoms): 29 to 296 s each on 16 vCPUs (AMD EPYC).", "r²SCAN+rVV10 single point on a slab in our DFT code, with a search for lower electronic states, 2 runs (96 to 101 atoms): 116 to 232 s each on 16 vCPUs (AMD EPYC, Intel Xeon).", "optB88-vdW single point on a slab in our DFT code, with a search for lower electronic states, 2 runs (96 to 101 atoms): 31 to 65 s each on 16 vCPUs (AMD EPYC).", "RPBE single point on a slab in our DFT code, with a search for lower electronic states, 2 runs (96 to 101 atoms): 21 to 36 s each on 16 vCPUs (AMD EPYC).", "searches for saddles and their ends with a learned potential, and not DFT (101 atoms): 17 s on one shared H100.", "rev-vdW-DF2 force constants of an adsorbate by finite differences in our DFT code (101 atoms): 613 s on 16 vCPUs (AMD EPYC)."]}